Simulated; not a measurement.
{"film": "amorphous In–Ga–Zn oxide (In:Ga:Zn = 10:1:1)", "defect": "one added H", "method": "Plane-wave PAW DFT in VASP 6.6.1, with the potentials In_d, Ga_d_GW, Zn, O and H, at 450 eV, in a periodic amorphous cell of about 72 metal atoms, made self-consistent at the one k-point (¼, ¼, ¼). Each run begins with a rough one in PBEsol, which in a charged cell gives a BRMIX warning, as it starts from neutral atoms. Every run is a single point at a structure that r²SCAN relaxed in our DFT code, in a cell that a learned potential had quenched. A defect's structure is a minimum from a search about one site. It needn't be the lowest there, nor its charge the stable one. The cell has one defect for about 100 O, and a uniform background cancels any charge. Its O are matched to the perfect film's by the least movement, which also names any vacant site, and a distance from the defect is from the nearest of that site and its H. The O K edge is the absorption of X-rays by one O's 1s electron, in the dipole approximation, as the mean of three polarisations. The cell is made self-consistent, without spin, with a whole 1s electron or half of one taken from that O and from the cell, in the meta-GGA r²SCAN or LAK. With that density held, the empty levels are found at four special k-points. A line's energy is its level, plus the cost in total energy of the whole hole in the same functional, plus one constant for each method, which puts crystalline ZnO's highest peak at 537.6 eV, the median of seven published spectra, which span 1.1 eV. Lines are Gaussians, 1 eV wide at half height, and there are no vibrations or excitations of a second electron. Everything is for 528 to 548 eV. The edge is where the cross-section first reaches 0.25 Mb, the mean energy is weighted by it, and a peak is a maximum that stands out by 3% of the highest. An initial-state shift is the depth of r²SCAN's 1s level with no hole, less the mean in the perfect cell. For that, the levels of the half of the atoms that lie furthest from the defect are aligned with the perfect cell's. The O is the hydroxyl's, or at a vacancy the one within 4 Å whose level the vacancy changes most, up or down. It's compared with the O at the same site of the perfect film. A film's spectrum would be the mean over all its O. The initial-state shifts aren't corrected for the charged defect's periodic images or background. In, Ga and Zn count as bonded to O within 2.65, 2.35 and 2.5 Å, and to H within 2.45, 2.2 and 2.25, and H to O within 1.3.", "film's_making": "The film is modelled by 7 cubic, periodic and stoichiometric cells of 177 atoms, with no surface and no hydrogen of their own. A learned potential cooled each from a melt, at 30 K/ps from 1,900 to 700 K, at no pressure. Most compositions were cooled more slowly, but those like this one then tend to crystallise. 1 more of this film's cells was dropped for beginning to crystallise. r²SCAN relaxed the cells to zero pressure, though a cube keeps a shear stress of about 1 GPa, and aged them: it put a vacancy (neutral, and +2) or a proton at each O, or a hydride beside each metal atom, relaxed, undid that and relaxed again, and kept any form that was over 0.04 eV lower with no O–O or metal–metal bond. A wider search can still find lower ones. A sputtered or ALD film isn't made so, and its structure may differ.", "known_errors": "At three sites in r²SCAN with a whole hole, a 3×3×3 mesh in place of the four k-points changed the cross-section by 1% on average, and moved the edge and peaks by at most 0.1 eV, though a faint peak can come or go. No larger cell was tried, and no second code has repeated a spectrum.", "lab_check": "Six measured peaks of crystalline β-Ga₂O₃, In₂O₃ and Mg(OH)₂ were compared with our nearest ones. On the scale that we had fixed beforehand, from the highest peaks of ZnO and MgO, r²SCAN's with a whole hole were 1.0 eV off on average, or 30% of the peaks' spacing, which misses our bar of 15%. That matched different peaks of MgO, so after seeing the spectra we set the scale here on ZnO alone. On it the miss is 0.5 eV (15%) with a whole hole in either functional, which is no fresh test. Half a hole does as well on the oxides, but gives no separate first peak in the hydroxide. The heights weren't checked, and we found no measured spectrum of a film like these or of a defect.", "series": "O K edges: added H atoms in amorphous In–Ga–Zn oxide (In:Ga:Zn = 10:1:1)", "cell": {"name": "cell 6, site 125", "atoms_with_no_defect": "In60 Ga6 Zn6 O105", "side_Å": 13.31, "film's_density_g/cm³": 6.57}, "charge": "+1", "hydrogen_is": "a hydroxyl", "atoms_within_4_Å_of_the_defect_or_described_below,_by_their_numbers_in_this_cell,_xyz_in_Å": "H 177: 0.00 0.00 0.00; O 169: 0.08 0.91 0.40; O 89: 0.24 -1.53 -0.85; Ga 63: -1.34 1.18 1.57; O 136: 1.49 -1.23 1.66; In 15: 2.23 -1.24 -0.39; O 166: -1.71 0.78 -1.79; In 20: -0.69 2.46 -1.02; In 37: -0.65 -0.90 -2.68; O 82: -2.83 -0.03 1.10; Zn 71: -1.01 -3.02 -0.63; In 24: 2.34 0.47 2.43; O 102: 0.88 0.38 -3.37; O 155: -2.23 2.67 0.51; O 171: 3.49 0.20 0.46; O 163: -2.22 -2.03 -1.84; O 126: -1.43 0.30 3.24; In 51: -3.48 -0.43 -0.99; O 137: -0.60 2.74 2.53; O 114: 0.99 3.02 -2.08; In 39: -2.73 -1.84 2.17", "about_this_form": ["The film doesn't go back once this defect is undone, so its changes include a lasting rearrangement."], "O": "atom 169", "is": "a hydroxyl's O", "neighbours_(and_how_many_O_each_metal_has)": "Ga at 1.86 Å (5 O), In at 2.24 Å (6 O); H at 0.996 Å", "from_the_defect_Å": 1.0, "in_the_perfect_film": "Ga at 1.91 Å (5 O), In at 2.07 Å (5 O), In at 2.25 Å (6 O)", "moved_from_there_Å": 0.65, "initial-state_shift_in_r²SCAN_eV": 0.65, "of_which_the_change_from_the_perfect_film_eV": 1.08, "absorption_in_the_perfect_film": {"cross-section_in_Mb_at_every_0.5_eV_from_528_eV": {"r²SCAN, whole hole": "0.00 0.00 0.00 0.01 0.02 0.05 0.12 0.25 0.50 0.77 1.00 1.03 0.80 0.59 0.47 0.48 0.62 0.67 0.69 0.70 0.67 0.67 0.68 0.65 0.56 0.50 0.49 0.49 0.52 0.51 0.45 0.37 0.31 0.29 0.29 0.31 0.33 0.34 0.34 0.36 0.40", "r²SCAN, half a hole": "0.00 0.00 0.01 0.02 0.05 0.09 0.17 0.30 0.47 0.70 0.96 1.04 0.91 0.74 0.59 0.64 0.73 0.78 0.78 0.76 0.78 0.82 0.86 0.77 0.67 0.63 0.59 0.61 0.66 0.66 0.57 0.45 0.38 0.36 0.37 0.38 0.36 0.35 0.38 0.42 0.44", "LAK, whole hole": "0.00 0.00 0.00 0.01 0.02 0.06 0.12 0.27 0.50 0.76 0.98 0.99 0.77 0.58 0.48 0.49 0.60 0.64 0.67 0.68 0.64 0.62 0.63 0.61 0.54 0.49 0.49 0.49 0.50 0.49 0.45 0.38 0.32 0.29 0.29 0.30 0.32 0.33 0.33 0.36 0.40"}, "peaks_in_eV_(and_Mb)": {"r²SCAN, whole hole": "533.3 (1.06), 537.3 (0.71), 542.1 (0.53)", "r²SCAN, half a hole": "533.4 (1.05), 538.9 (0.86), 542.3 (0.66)", "LAK, whole hole": "533.2 (1.03), 537.3 (0.69)"}, "edge_eV": {"r²SCAN, whole hole": 531.49, "r²SCAN, half a hole": 531.34, "LAK, whole hole": 531.46}, "mean_energy_eV": {"r²SCAN, whole hole": 538.41, "r²SCAN, half a hole": 538.56, "LAK, whole hole": 538.41}}, "absorption_with_the_defect": {"cross-section_in_Mb_at_every_0.5_eV_from_528_eV": {"r²SCAN, whole hole": "0.00 0.00 0.00 0.00 0.00 0.00 0.00 0.01 0.02 0.05 0.11 0.19 0.33 0.56 0.84 0.97 0.84 0.70 0.77 1.01 1.40 1.65 1.53 1.08 0.87 0.78 0.64 0.54 0.44 0.38 0.33 0.31 0.29 0.28 0.30 0.33 0.34 0.33 0.30 0.29 0.32", "r²SCAN, half a hole": "0.00 0.00 0.00 0.00 0.00 0.00 0.01 0.02 0.04 0.08 0.12 0.18 0.28 0.43 0.56 0.72 0.84 0.73 0.66 0.80 0.99 1.11 1.22 1.26 1.43 1.45 1.23 0.96 0.79 0.67 0.56 0.46 0.40 0.39 0.41 0.41 0.39 0.35 0.34 0.36 0.38", "LAK, whole hole": "0.00 0.00 0.00 0.00 0.00 0.00 0.00 0.01 0.02 0.05 0.10 0.18 0.31 0.52 0.79 0.96 0.90 0.76 0.78 0.97 1.32 1.58 1.51 1.09 0.83 0.79 0.66 0.54 0.44 0.38 0.33 0.30 0.28 0.28 0.29 0.32 0.35 0.34 0.30 0.28 0.31"}, "peaks_in_eV_(and_Mb)": {"r²SCAN, whole hole": "535.5 (0.97), 538.6 (1.67), 546.1 (0.34)", "r²SCAN, half a hole": "536.0 (0.84), 540.3 (1.48)", "LAK, whole hole": "535.6 (0.97), 538.7 (1.60), 546.1 (0.35)"}, "edge_eV": {"r²SCAN, whole hole": 533.74, "r²SCAN, half a hole": 533.87, "LAK, whole hole": 533.8}, "mean_energy_eV": {"r²SCAN, whole hole": 539.31, "r²SCAN, half a hole": 540.01, "LAK, whole hole": 539.34}}, "change_from_the_perfect_film_eV": {"edge": {"r²SCAN, whole hole": 2.25, "r²SCAN, half a hole": 2.52, "LAK, whole hole": 2.34}, "mean energy": {"r²SCAN, whole hole": 0.9, "r²SCAN, half a hole": 1.45, "LAK, whole hole": 0.94}}, "run_times": ["r²SCAN ground state, with core levels and field gradients, in VASP, 2 runs (177 to 178 atoms): 793 to 850 s each on 16 vCPUs (AMD EPYC).", "r²SCAN single point with a core hole, and its absorption at that density, in VASP, 2 runs (177 to 178 atoms): 2,404 to 3,340 s each on 16 vCPUs (Intel Xeon).", "r²SCAN single point with half a core hole, and its absorption at that density, in VASP, 2 runs (177 to 178 atoms): 1,617 to 2,971 s each on 16 vCPUs (AMD EPYC).", "LAK single point with a core hole, and its absorption at that density, in VASP, 2 runs (177 to 178 atoms): 1,677 to 2,841 s each on 16 vCPUs (AMD EPYC).", "LAK ground state, with core levels and field gradients, in VASP, 2 runs (177 to 178 atoms): 716 to 761 s each on 16 vCPUs (Intel Xeon)."]}